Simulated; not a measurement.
{"formula": "K2PtPu3O12", "space_group": "P1", "property": "relaxed structure and formation energy", "method": {"name": "r²SCAN", "program": "dft", "known_error": "On compounds of Pa to Cm in our tests, with or without rVV10, it missed over 50 measured formation enthalpies by 0.07 to 0.08 eV per atom and 147 volumes by 2.2% on average."}, "notes": ["A learned potential took the relaxation's first steps, and DFT finished it. No distortion of lower symmetry was looked for, except any that an order of spins or orbitals brings, so the crystal may be unstable against one.", "The values with spin–orbit coupling rest on a further run, with no atom moved and the spins started along c. All the others leave it out. With Pa to Cm we haven't tested the coupling's effect on the formation energy against measurement, and it can differ much between functionals and between programs.", "The hull is built from a list of measured and predicted phases of these elements, in the same method. Most of those were relaxed by a learned potential and then loosely by DFT, which in a few left the potential's cell as it was.", "In our tests the cohesive energies of 22 transition metals missed by 0.4 eV per atom on average, and a compound carries its elements' errors in proportion.", "In our tests the cohesive energies of Th to Cm missed by up to 1 eV per atom.", "The density takes Pu's mass number as 244.", "A label such as K1 counts that element's sites, in the structure's order.", "The formation energy is relative to bcc K, fcc Pt, distorted δ-Pu (not its usual form, antiferromagnetic in r²SCAN, unlike the real metal) and O₂ molecules.", "Our list of phases has no other structure of this formula, so none was compared.", "A partly filled 5f shell has several states in r²SCAN, and a calculation can end in one that is up to 0.1 eV per atom above the lowest, with another gap and another ranking of the magnetic orders. An order of the 5f electrons can distort a crystal far more here than it really does: in our tests it strained a cubic one by 3.5%.", "The moments on plutonium are the spins alone, without the orbital moment, which opposes the spin and is usually as large or larger. The real moments on plutonium, and their order, may be quite different, or they may vanish.", "Plutonium has no stable isotope, so this crystal is radioactive.", "r²SCAN can choose the wrong magnetic order, or give one to a crystal that really has none."], "caution": "Some of these results are doubtful; see the notes after them.", "structure": {"cell": {"a": 7.526, "b": 7.536, "c": 7.541, "alpha": 63.46, "beta": 63.76, "gamma": 62.96}, "sites": [["K", "1a", 0, 0, 0], ["K", "1a", 0.2584, 0.2476, 0.3042], ["Pt", "1a", 0.7076, 0.6954, 0.4561], ["Pu", "1a", 0.2076, 0.6954, 0.4612], ["Pu", "1a", 0.7055, 0.196, 0.4599], ["Pu", "1a", 0.7064, 0.6907, 0.9567], ["O", "1a", 0.0121, 0.6388, 0.3874], ["O", "1a", 0.0515, 0.6355, 0.7442], ["O", "1a", 0.359, 0.7588, 0.1738], ["O", "1a", 0.4026, 0.7622, 0.5202], ["O", "1a", 0.4149, 0.3504, 0.5174], ["O", "1a", 0.646, 0.0012, 0.3913], ["O", "1a", 0.6519, 0.9783, 0.798], ["O", "1a", 0.6555, 0.6296, 0.7559], ["O", "1a", 0.7617, 0.7562, 0.1554], ["O", "1a", 0.7657, 0.3999, 0.1159], ["O", "1a", 0.7771, 0.3923, 0.5107], ["O", "1a", 0.9985, 0.0414, 0.3874]], "relaxed_in": "r²SCAN", "before_relaxation": {"source": "a calculated one from the Alexandria database", "space_group": "R-3m", "cell": {"a": 7.816, "c": 17.908}, "sites": [["K", "6c", 0, 0, 0.3582], ["Pt", "3a", 0, 0, 0], ["Pu", "9d", 0.5, 0, 0.5], ["O", "18h", 0.1263, 0.8737, 0.9409], ["O", "18h", 0.1268, 0.8732, 0.1934]]}}, "values": {"formation_energy_eV_per_atom": -2.216, "energy_above_hull_meV_per_atom": 100, "cohesive_energy_eV_per_atom": 5.06, "band_gap_eV": 0.84, "gap_is_direct": false, "least_direct_gap_eV": 0.86, "density_g_per_cm3": 6.12, "volume_Å3_per_atom": 18.06, "magnetic_order": "ferrimagnetic", "kind_of_order_is_decided_in_this_method": false, "net_moment_μB_per_formula_unit": 2.0, "formation_energy_with_spin_orbit_eV_per_atom": -2.297, "band_gap_with_spin_orbit_eV": 0.74, "dimensions_of_bonding": 3, "is_polar": true, "nearest_neighbours_Å": {"Pu–O": 1.88, "Pt–O": 1.98, "K–O": 2.68}, "neighbours": {"K1": "6 O at 2.68 to 3.07 Å [1 more O at 3.65 Å]", "K2": "6 O at 2.73 to 3.14 Å", "Pt": "6 O (2 at 1.98, 3 at 1.99 and 1 at 2.00 Å) [PtO₆ octahedron, angles 86 to 95°]", "Pu1, Pu2 and Pu3": "6 O (4 at 1.88 to 2.04 and 2 at 2.30 to 2.35 Å) [PuO₆ octahedron, uneven bonds, angles 85 to 96°]", "O1 and O6": "1 Pt at 1.99 to 2.00 Å, 1 Pu at 2.03 to 2.04 Å and 2 K at 2.84 to 2.98 Å", "O2 and O7": "2 Pu (1 at 1.88 to 1.90 and 1 at 2.30 to 2.33 Å) (141 to 142° apart)", "O3, O5 and O10": "2 Pu (1 at 1.90 to 1.92 and 1 at 2.30 to 2.35 Å) (138 to 140° apart) and 1 K at 2.86 to 3.02 Å", "O4 and O11": "1 Pt at 1.98 to 1.99 Å, 1 Pu at 2.01 Å and 1 K at 3.11 to 3.14 Å", "O8": "1 Pt at 1.98 Å and 1 Pu at 1.99 Å", "O9": "1 Pt at 1.99 Å, 1 Pu at 2.02 Å and 1 K at 2.68 Å", "O12": "2 Pu at 1.92 and 2.31 Å (137° apart) and 2 K at 2.73 and 3.07 Å"}, "shortest_distances_of_other_pairs_Å": {"K–Pt": 3.58, "K–Pu": 3.73, "Pt–Pu": 3.75, "Pu–Pu": 3.92}, "lowest_mixture_of_other_formulas": [{"formula": "K2Pu2O7", "space_group": "P-1", "share_of_atoms": 0.611, "formation_energy_eV_per_atom": -2.639, "structure_is_by_analogy": true}, {"formula": "PtO2", "space_group": "Pnnm", "share_of_atoms": 0.167, "formation_energy_eV_per_atom": -0.625, "structure_is_from": "the Materials Project"}, {"formula": "PuO2", "space_group": "Fm-3m", "share_of_atoms": 0.167, "formation_energy_eV_per_atom": -3.581, "structure_is_from": "the Materials Project"}, {"formula": "O2", "space_group": "C2/m", "share_of_atoms": 0.056, "formation_energy_eV_per_atom": -0.028, "structure_is_from": "the Materials Project"}], "energy_above_that_mixture_meV_per_atom": 100}, "notes_on_the_results": {"notes": ["The crystal's relaxation began in space group R-3m with 18 atoms in the primitive cell, and didn't keep that symmetry.", "Through its 6 O, Pt shares corners with 6 Pu. Through its 6 O, each Pu shares corners with 2 Pt and 4 Pu (Pu–O–Pu 137 to 142°). That count leaves out K.", "The magnetic order is undecided, since the order that was lowest in rougher runs has no final run on this structure.", "The pattern of the opposed spins is in doubt, since the order that was lowest in rougher runs seems to lack a change of structure by which the ground state gained.", "Against the structure on which the magnetic orders were first compared, the lowest one's relaxation strains the crystal by up to 2.4% and shifts atoms by up to 1.20 Å.", "The band gap is indirect, from the zone-boundary point k = (0, 0.5, 0) to Γ. Both edges of the gap belong to the majority spin. The least direct gap within one spin lies at Γ. r²SCAN puts the filled 5f levels of plutonium too high and the empty ones too low, so the real gap may be much wider than r²SCAN's, as it was by 1.5 to 2 eV in our tests of three dioxides. Here k is in the reciprocal axes of the conventional cell.", "Spin–orbit coupling changes the gap by at most a third, and on average narrows the direct gaps by under a third of the least one, so the bands are taken not to be inverted by it.", "Its orders lie further apart than couplings of spins could put them, mostly by their fillings of the 5f orbitals, so the order is in doubt."]}, "run_times": {"relaxation_and_ground_state": ["The learned potential PET-OMat, first guess at the structure, which DFT may not use (18 atoms): 9 s on 4 vCPUs (AMD EPYC).", "r²SCAN single point, 5 runs (18 atoms): from 30 s (50 k-points, light settings) to 75 s (4×4×4 k-mesh, spin-polarised, light settings) on 4 vCPUs (Intel Xeon), summing to 4.4 min.", "r²SCAN single point, 32 runs (spin-polarised): from 16 s (18 atoms, 4×4×4 k-mesh, light settings) to 15 min (36 atoms, 108 k-points) on 16 vCPUs, summing to 68 min.", "r²SCAN relaxation, with its SCF unconverged (18 atoms, 4×4×4 k-mesh, spin-polarised, 6 steps): 73 s on 16 vCPUs (AMD EPYC).", "r²SCAN relaxation, 8 runs (spin-polarised): from 4.4 min (18 atoms, 4×4×4 k-mesh, 8 steps) to 72 min (36 atoms, 32 k-points, 31 steps) on 16 vCPUs, summing to 2.1 h.", "r²SCAN single point with band energies, 3 runs (18 atoms, spin-polarised): from 1.8 min (48 k-points, bands at 17 k-points) to 5.1 min (5×5×5 k-mesh, bands at 45 k-points) on 16 vCPUs (Intel Xeon), summing to 11 min.", "r²SCAN+SOC single point with band energies, 2 runs (18 atoms, 48 k-points): 11 min (bands at 17 k-points) and 47 min (with a search for the band edges over many further k-points) on 16 vCPUs (Intel Xeon).", "Together these used 71 vCPU-hours."]}}